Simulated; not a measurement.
{"formula": "C30H24F6N8O8S2Zn", "space_group": "P-1", "property": "Bader charges", "method": {"name": "r²SCAN+rVV10, with Bader's analysis of the density", "program": "our DFT code", "known_error": "In our tests on over 100 crystals, our DFT code's and VASP's mean charges of an element differed by 0.01 e in the median, and by about 0.3 e at most, in perchlorates, where our DFT code's match a calculation with all the electrons."}, "notes": ["Sites are numbered by element in the order of the structure's list, and are given only where an element's atoms differ by 0.05 e or more.", "A Bader charge is not an oxidation state: in a salt it's usually smaller, and in an alloy it also counts how the atoms share the space.", "Our own script averages the atoms' charges, and gives any maximum of the density on a bond between two like atoms of a non-metal or metalloid to those atoms."], "caution": "The crystal's structure or ground state is in some doubt; see the notes after the results.", "values": {"mean_charges_e": {"Zn": 1.35, "C": 0.44, "O": -1.35, "N": -1.32, "H": 0.16, "S": 3.5, "F": -0.68}, "charges_of_unlike_sites_e": {"C1": 1.2, "C2": 1.0, "C3": -0.04, "C4": 1.81, "C5": -0.02, "C6": 0.46, "C7": 1.2, "C8": 0.01, "C9": 1.01, "C10": -0.02, "C11": -0.03, "C12": -0.01, "C13": 0.01, "C14": 0.0, "C15": -0.03, "O1": -1.41, "O2": -1.18, "O3": -1.41, "O4": -1.39, "N1": -1.35, "N2": -1.3, "N3": -1.29, "N4": -1.33, "H1": 0.52, "H2": 0.02, "H3": 0.11, "H4": 0.03, "H5": 0.63, "H6": 0.1, "H7": 0.07, "H8": 0.09, "H9": 0.08, "H10": 0.13, "H11": 0.06, "H12": 0.12}, "mean_basin_volumes_Å3": {"Zn": 9.1, "C": 9.2, "O": 17.1, "N": 13.9, "H": 5.6, "S": 4.9, "F": 15.2}}, "structure": {"cell": {"a": 8.06, "b": 10.522, "c": 11.404, "alpha": 116.39, "beta": 95.01, "gamma": 106.17}, "sites": [["Zn", "1a", 0, 0, 0], ["C", "2i", 0.0729, 0.8786, 0.7273], ["C", "2i", 0.1667, 0.0133, 0.2684], ["C", "2i", 0.1855, 0.8054, 0.6485], ["C", "2i", 0.1516, 0.4262, 0.8195], ["C", "2i", 0.1962, 0.7557, 0.5155], ["C", "2i", 0.163, 0.3608, 0.1284], ["C", "2i", 0.2507, 0.8542, 0.8681], ["C", "2i", 0.2684, 0.9891, 0.357], ["C", "2i", 0.2936, 0.8991, 0.0962], ["C", "2i", 0.2987, 0.7914, 0.7382], ["C", "2i", 0.3246, 0.6913, 0.4754], ["C", "2i", 0.3849, 0.915, 0.3104], ["C", "2i", 0.3979, 0.8697, 0.179], ["C", "2i", 0.4264, 0.7272, 0.699], ["C", "2i", 0.4382, 0.6779, 0.5656], ["O", "2i", 0.1138, 0.1703, 0.6085], ["O", "2i", 0.2059, 0.2261, 0.0665], ["O", "2i", 0.2476, 0.2143, 0.8286], ["O", "2i", 0.4168, 0.3539, 0.7274], ["N", "2i", 0.0545, 0.0912, 0.326], ["N", "2i", 0.1134, 0.9074, 0.8544], ["N", "2i", 0.175, 0.9692, 0.1401], ["N", "2i", 0.3255, 0.8512, 0.97], ["H", "2i", 0.0658, 0.12, 0.4255], ["H", "2i", 0.0441, 0.3505, 0.0654], ["H", "2i", 0.1096, 0.767, 0.4456], ["H", "2i", 0.137, 0.3757, 0.225], ["H", "2i", 0.2401, 0.2206, 0.9849], ["H", "2i", 0.2518, 0.0283, 0.4588], ["H", "2i", 0.2748, 0.4591, 0.1456], ["H", "2i", 0.34, 0.653, 0.3733], ["H", "2i", 0.4645, 0.892, 0.375], ["H", "2i", 0.4878, 0.8124, 0.1371], ["H", "2i", 0.4615, 0.3703, 0.4697], ["H", "2i", 0.514, 0.7179, 0.7703], ["S", "2i", 0.2448, 0.2761, 0.7373], ["F", "2i", -0.0116, 0.3673, 0.8331], ["F", "2i", 0.1368, 0.4933, 0.7453], ["F", "2i", 0.2552, 0.531, 0.9418]], "relaxed_in": "r²SCAN+rVV10", "starting_structure": "a measured one from the Crystallography Open Database"}, "ground_state": {"method": "r²SCAN+rVV10", "program": "our DFT code", "energy_above_hull_meV_per_atom": 271, "magnetic_order": "none"}, "notes_on_the_results": {"notes": ["The basins leave out 5% of the cell, where the density is under 0.001 electrons per bohr³.", "The remaining notes are on the crystal's structure and ground state.", "The crystal's relaxation moved far from the starting structure.", "Its volume ends 5% smaller than in the measured structure from which it began. The calculation leaves out thermal and zero-point expansion.", "In our tests on crystals of molecules, so narrow a gap in r²SCAN+rVV10 was typically 25 to 40% narrower than HSE06's, which may itself be too narrow."]}, "run_times": {"this_property": ["Our DFT code, r²SCAN+rVV10 single point with Bader charges (79 atoms, 60 k-points): 90 s on 16 vCPUs (Intel Xeon)."]}}